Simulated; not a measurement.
{"formula": "HfP2S6", "space_group": "Fdd2", "property": "point defect", "of": {"defect": "As on S's site", "site": ["S", "16b", 0.0091, 0.2254, 0.1694]}, "method": {"name": "r²SCAN+rVV10 supercell at one k-point, searched from several starting structures in PBEsol, corrected for its size, and set against HSE06's band edges", "program": "VASP 6.6.1, with our DFT code for the band edges and the permittivity, and pydefect 0.10.1 for the correction", "known_error": "Twenty-four acceptors' levels were 0.26 eV from measured ones on average, and mostly too deep; formation energies were 0.5 eV off for Schottky and Frenkel pairs, nearly all in halides, and a like calculation of neutral oxygen vacancies was 0.8 eV off."}, "notes": ["Charges from +3 to −1 were calculated, in a supercell of 54 atoms whose images lie 11.4 Å apart. There, at one mean-value k-point, away from Γ, VASP relaxed 18 defect structures with PBEsol, and then, with r²SCAN+rVV10, the best at each charge that the defect held. A relaxation stops, often at its first step in the second functional, once it is predicted to gain under 4 meV more in the first or 8 meV in the second, and that gain is counted. One that runs out of steps may have up to 50 meV left. The size correction (after Kumagai and Oba) uses a static permittivity of 5.4 to 10.0 by axis. Of three sites it is on the one that is lowest at a charge of −1, by 0.10 and 0.15 eV in PBEsol. Its other charges were started only there, and on another site its levels may differ.", "The remaining notes are on the crystal's structure and ground state.", "The gap in r²SCAN+rVV10 is typically 20 to 30% too narrow, by our tests."], "caution": "Some of these results are doubtful; see the notes after them.", "values": {"host_band_gap_eV": 3.25, "stable_charges": [2, 1, 0, -1], "transition_levels": [{"charges": "+2/+1", "above_valence_band_eV": 0.4, "below_conduction_band_eV": 2.85}, {"charges": "+1/0", "above_valence_band_eV": 0.85, "below_conduction_band_eV": 2.4}, {"charges": "0/-1", "above_valence_band_eV": 1.77, "below_conduction_band_eV": 1.47}], "formation_energy_with_fermi_level_at_valence_band_top_eV": {"+3": 0.42, "+2": 0.41, "+1": 0.81, "0": 1.66, "-1": 3.43}, "formation_energy_with_fermi_level_in_mid_gap_eV": 1.66, "growth_for_these_energies": {"favours_the_defect": "most", "chemical_potentials_from_elements_at_0_K_eV": {"As": 0.0, "S": -0.4}, "in_equilibrium_with": ["elemental As", "elemental P", "solid HfS₂ from the Materials Project"]}, "unpaired_electrons": {"+2": 1, "+1": 0, "0": 1, "-1": 0}, "capture_of_a_carrier": {"charge_before": -1, "captures": "hole", "zero_phonon_line_eV": 1.77, "relaxation_energy_eV": 0.48, "mean_phonon_energy_meV": 40, "huang_rhys_factor": 11.9, "classical_barrier_to_nonradiative_capture_eV": 0.87, "emission_peak_if_radiative_eV": 1.29, "emission_width_at_300_K_eV": 0.41}}, "structure": {"cell": {"a": 7.678, "b": 11.352, "c": 21.563}, "sites": [["Hf", "8a", 0, 0, 0], ["P", "16b", 0.1121, 0.0615, 0.1615], ["S", "16b", 0.0137, 0.2226, 0.9858], ["S", "16b", 0.0091, 0.2254, 0.1694], ["S", "16b", 0.012, 0.2726, 0.331]], "relaxed_in": "r²SCAN+rVV10", "starting_structure": "a calculated one from the Materials Project"}, "ground_state": {"method": "r²SCAN+rVV10", "program": "our DFT code", "energy_above_hull_meV_per_atom": 0, "magnetic_order": "none"}, "notes_on_the_results": {"notes": ["Aligned by the mean electrostatic potential, HSE06's valence-band top lies 0.36 eV below r²SCAN+rVV10's, and its conduction-band bottom 0.28 eV above r²SCAN+rVV10's, whose gap is 2.60 eV with the supercell's settings. These values leave out spin–orbit coupling, which hardly changes the ground state's gap. Unless it is said below, a deep level stays put while those edges move, so its depth changes by that edge's shift.", "At a charge of −1, it has 1 P at 2.17 Å and 1 Hf at 2.59 Å, where S had 1 P at 2.03 Å and 1 Hf at 2.55 Å, and lies 0.3 Å off the site. At a charge of 0, with one unpaired electron and 70% of the atoms' spin on one As, it has 1 P at 2.25 Å, where S had 1 P at 2.03 Å, and lies 0.3 Å off the site. At a charge of +1, it has 1 S at 2.34 Å and 1 P at 2.38 Å, where S had 1 P at 2.03 Å, and lies 0.7 Å off the site, and one S atom has moved 0.9 Å towards the defect's site. At a charge of +2, with one unpaired electron and 76% of the atoms' spin on one As, it has 4 S at 2.43 to 2.74 Å, where S had 1 P at 2.03 Å (of which 1 P is now 4.55 Å away), and lies 2.8 Å off the site.", "At a charge of +3 it or the atoms near it can rearrange, but the best such structure that was found misses being stable by 0.01 eV where it comes nearest: it has 3 S at 2.31 to 2.55 Å, where S had 1 P at 2.03 Å (of which 1 P is now 4.17 Å away), and lies 2.2 Å off the site.", "At a charge of −1 the defect can capture a hole from the valence-band top, which frees 1.77 eV. The atoms then move, by 3.1 amu^½ Å in mass-weighted distance, and give 0.48 eV to phonons, so the emission peaks at 1.29 eV. Of that relaxation, 0.13 eV is the correction for the cell's size, mostly for the ions' polarisation beyond it. The motion and its forces are only those within the cell. By the forces that set off that motion, the phonons' mean energy is 40 meV, and so the Huang–Rhys factor is 12. That makes the band 0.33 eV wide at half its height in the cold, and 0.41 eV at 300 K. The two states' parabolas cross 0.87 eV up, which is the classical barrier to capture without light. Any error in HSE06's gap passes into these energies. Stiff modes rule the phonons' mean energy, so the Huang–Rhys factor is a lower bound. In our tests in GaN, this method's emission peaks were 0.15 to 0.9 eV too low.", "At a charge of +3 at least one starting structure didn't settle, or rearranged the whole cell, and is left out.", "The size correction reaches 1.6 eV, so the energy at a charge of +3 is less sure. At a charge of +2 it has moved so far that it is really an interstitial beside a vacancy. Only the nearest neighbours are listed, so longer bonds may be left out. HSE06 often makes so wide a gap too narrow, by a few tenths of an eV or, in the widest, by over 2 eV, so levels may lie further from one edge or both than is given, and one just inside the true gap may be missed. The edges' error also passes into the formation energies of charged states, and of those with a shallow or localised carrier.", "Another form of this crystal is 4 meV per atom lower, so this one may be unstable to a distortion that this supercell can't hold."]}, "run_times": {"this_property": ["Our DFT code, r²SCAN single point, 2 runs (18 atoms): 12 s (24 k-points) and 31 s (96 k-points) on 4 vCPUs (AMD EPYC).", "Our DFT code, r²SCAN single point with band energies, 2 runs (18 atoms, 24 k-points): 13 s (bands at 31 k-points) and 16 s (bands at 54 k-points) on 16 vCPUs (AMD EPYC).", "Our DFT code, r²SCAN single point with band energies, 2 runs (18 atoms): 20 s (24 k-points, bands at 10 k-points) and 27 s (63 k-points, bands at 4 k-points) on 4 vCPUs (AMD EPYC).", "Our DFT code, HSE06 single point with band energies (18 atoms, 24 k-points, bands at 4 k-points): 3.0 min on 16 vCPUs (AMD EPYC).", "Our DFT code, r²SCAN DFPT Γ-point phonons, permittivity and Born charges with their ground state (18 atoms, 32 k-points, further k-points of its own for the field's response): 75 s on 16 vCPUs (AMD EPYC).", "pydefect, finite-size charge corrections, 20 runs: 2 to 4 s each on 4 vCPUs (AMD EPYC), summing to 66 s.", "Its runs, timed or not, include those on the perfect crystal, and any on an element, but not those behind its hull of competing phases."]}}